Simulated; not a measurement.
{"formula": "Hf2V3P2", "space_group": "C2/m", "property": "magnetic moments under pressure", "method": {"name": "r²SCAN, from cells of slightly less and more volume with the shape and atoms relaxed, at 0 K", "program": "dft", "known_error": "In our tests of r²SCAN on three strongly magnetic metals, the net moment's fall with pressure was within 12% of the measured one in two of them, but three times too small in YFe₂, and in 29 crystals whose d ln m/d ln V was 1 or more, another meta-GGA found no magnetic order in half, and typically differed by a factor of two in the rest."}, "notes": ["The values leave out spin–orbit coupling."], "caution": "The crystal's structure or ground state is in some doubt; see the notes after the results.", "structure": {"cell": {"a": 9.663, "b": 3.429, "c": 6.948, "beta": 113.94}, "sites": [["Hf", "4i", 0.3736, 0, 0.2111], ["V", "2a", 0, 0, 0], ["V", "4i", 0.1367, 0, 0.4378], ["P", "4i", 0.3364, 0, 0.7859]], "relaxed_in": "r²SCAN", "starting_structure": "a calculated one from the Alexandria database"}, "values": {"log_moment_slope_with_log_volume": 12.4, "hydrostatic_bulk_modulus_GPa": 177}, "ground_state": {"method": "r²SCAN", "program": "dft", "energy_above_hull_meV_per_atom": 84, "magnetic_order": "antiferromagnetic", "kind_of_order_is_decided_in_this_method": false}, "notes_on_the_results": {"notes": ["With 2% less and more volume (steps of 0.02 in ln V), and the shape and atoms relaxed, in the same magnetic order, the pressure changes by +3.71 and −3.38 GPa, which is a bulk modulus of 177 GPa. Each 1% of volume changes a by 0.39%, b by 0.30% and c by 0.35%, and the angles too.", "The integral of the spin density's size, which is 0.15 μB per atom, changes by −23.85% when squeezed and by +25.93% when stretched, so d ln m/d ln V is 12.44.", "The remaining notes are on the crystal's structure and ground state.", "The magnetic order is undecided, since the lowest states are too close to rank with confidence. Only some starts reach its moments, and DFT often gives such a metal moments that the real one lacks, so this one's may not be real."]}, "run_times": {"this_property": ["r²SCAN relaxation in a fixed cell, 7 runs (14 atoms, 420 k-points, spin-polarised): from 43 s (3 steps) to 2.9 min (4 steps) on 16 vCPUs (Intel Xeon), summing to 12 min."]}}